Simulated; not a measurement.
{"formula": "Tl3TbY2Te6", "space_group": "C2/m", "property": "effective masses", "method": {"name": "r²SCAN+rVV10 without spin–orbit coupling or phonons, as the bare bands' conductivity masses, averaged over each edge's carriers at 300 K", "program": "Our DFT code and BoltzTraP2 26.3.1", "known_error": "We have no test with 4f electrons in the core, and in our tests against HSE06 with spin–orbit coupling, r²SCAN's mean masses were 8% off for the electrons of 12 semiconductors and 13% off for the holes of nine, which were mostly too light."}, "notes": ["A carrier's mass is the harmonic mean over directions.", "The distance to the next band is the least at one k-point, among the states within 0.1 eV of the edge.", "Spin–orbit coupling on its heavy atoms can change the masses markedly.", "Real 4f levels, which are left out, can lie within the gap, and then take the place of a band edge.", "Coordinates of k are in the reciprocal axes of the conventional cell.", "The remaining notes are on the crystal's structure and ground state.", "Tb is calculated as trivalent, with its 4f electrons held in the core, so their moment and levels are left out. Its PAW file is pslibrary's, regenerated with an added f projector that was set by agreement with VASP.", "Without spin–orbit coupling, a narrow gap in r²SCAN+rVV10 of a compound of Sb, Te, Hg or Tl can be too wide as well as too narrow.", "With spin–orbit coupling a gap in r²SCAN+rVV10 is usually too narrow, so it needn't be nearer the real one than the gap without.", "The ground state's values with spin–orbit coupling are our DFT code's without it, plus the changes that VASP finds in r²SCAN, since our DFT code can't add it with our PAW files that hold 4f electrons in the core."], "caution": "The crystal's structure or ground state is in some doubt; see the notes after the results.", "values": {"electron_mass_mₑ": 0.6, "electron_masses_by_direction_mₑ": {"along a": 0.41, "along b": 0.41, "normal to the ab plane": 5.2}, "electron_density_of_states_mass_mₑ": 2.9, "effective_density_of_conduction_states_at_300_K_per_cm3": 1.3e+20, "conduction_bottom_at": "zone-boundary point k = (0, 1, 0)", "distance_to_the_next_conduction_band_eV": 0.21, "hole_mass_mₑ": 0.22, "hole_masses_by_direction_mₑ": {"normal to the ab plane": 0.16, "along a": 0.27, "along b": 0.27}, "hole_density_of_states_mass_mₑ": 0.22, "effective_density_of_valence_states_at_300_K_per_cm3": 2.5e+18, "valence_top_at": "zone-boundary point k = (0, 0, 0.5)", "distance_to_the_next_valence_band_eV": 0.92}, "structure": {"cell": {"a": 7.647, "b": 13.245, "c": 8.479, "beta": 107.49}, "sites": [["Tl", "2a", 0, 0, 0], ["Tl", "4g", 0, 0.3335, 0], ["Tb", "2d", 0, 0.5, 0.5], ["Y", "4h", 0, 0.1667, 0.5], ["Te", "4i", 0.2382, 0, 0.7159], ["Te", "8j", 0.2389, 0.3331, 0.7161]], "relaxed_in": "r²SCAN+rVV10", "starting_structure": "a calculated one from the Alexandria database"}, "ground_state": {"method": "r²SCAN+rVV10", "program": "our DFT code", "energy_above_hull_meV_per_atom": 0, "magnetic_order_without_4f_moments": "none"}, "notes_on_the_results": {"notes": ["The remaining notes are on the crystal's structure and ground state.", "The ground state's band edges weren't searched for again with spin–orbit coupling, so its gap with that may be too wide."]}, "run_times": {"this_property": ["Our DFT code, r²SCAN+rVV10 single point with band energies, 6 runs (12 atoms, 4×4×4 k-mesh): from 12 s (bands at 141 k-points) to 39 s (bands at 284 k-points) on 16 vCPUs, summing to 2.8 min.", "Our DFT code, r²SCAN+rVV10 single point with band energies (12 atoms, 4×4×4 k-mesh, bands at 1 k-point): 30 s on 4 vCPUs (Intel Xeon).", "BoltzTraP2, band interpolation and Boltzmann transport (12 atoms, 4 bands, 703 irreducible k-points): 28 s on 4 vCPUs (AMD EPYC).", "Together these used 48 vCPU-minutes."]}}